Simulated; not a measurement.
{"material": "A free film of tetragonal (P4₂/nmc) ZrO2 with (101) faces, 4 layers of cations thick, at its crystal's own lattice, bare", "series": ["A free film of tetragonal (P4₂/nmc) ZrO2 with (101) faces, at its crystal's own lattice, bare. What changes is the thickness.", "A free film of a compound in the phase tetragonal (P4₂/nmc) with (101) faces, 4 layers of cations thick, at its crystal's own lattice, bare. What changes is the compound.", "A free film of ZrO2 with faces that come from the fluorite cube's {111}, 4 layers of cations thick, at its crystal's own lattice, bare. What changes is the phase and its face."], "method": "Plane-wave PAW DFT in VASP 6.6.1, with static nuclei and a 600 eV cutoff, on a neutral periodic film of Zr16O32 with 14 Å of vacuum and a dipole correction. It was cut from the crystal's r²SCAN+rVV10 structure (indexed on a cell of 3.595, 3.595 and 5.204 Å at 90.0°, 90.0° and 90.0°), with a face of 7.189 × 7.275 Å at 60.4°. Energies are on a 1×2 k-mesh that is shifted off Γ. Levels are on a 2×2 one with Γ, which can miss a band's edge, and so are HSE06's energies, as differences from r²SCAN+rVV10's. One-shot HSE06 is HSE06's energy and levels on r²SCAN+rVV10's orbitals, without self-consistency. There is no vibrational energy, substrate or electrode. The learned potential PET-MAD, with an electrostatic term of ours, relaxed 248 arrangements of a face on 1 cut between the layers of cations, with the inside held, and then 14 whole films. It also relaxed 3 starts made from the forms that like films take at another thickness or strain, in a smaller cell or in a like compound. With steps from PET-MAD, r²SCAN+rVV10 relaxed 2 structures, and this is the lowest that keeps the phase. The others ended +0.00 eV from it. No larger cell was searched, and no other phase unless this film or a like one fell into it. Every atom was free, with no symmetry. The other functionals' values are single points on that structure and on its crystal's. By our own marks, a film keeps its phase if at most a twentieth of its middle layers' bonds break, as few are new, and as vectors they lie within 0.3 Å of the crystal's on average, and keep 40% of the differences between their lengths. A bond that moves by over 1.2 Å counts as broken.", "known_errors": ["r²SCAN+rVV10's bare surface energies, as means over Wulff shapes, against 17 measured on oxides, nearly all by calorimetry on powders: 28% off on average (our mark is 25%), and 7 are too large in size; the changes between them are 79% off (mark 50%), and 37 of 49 go the right way. This missed our marks. The measurements disagree too: monoclinic ZrO2 has 3.45 J/m² by its heat of solution (Radha et al., 2009), and 1.93 by that of adsorbing water (Drazin and Castro, 2015).", "r²SCAN+rVV10's shifts of the outer atoms, against 18 from diffraction on TiO2, Al2O3, MgO and ZnO: 64% off on average (our mark is 40%), and 12 are too large in size; 16 of 18 have the right sign. This missed our marks.", "The crystals' ionisation energies in HSE06, one-shot or self-consistent, against 9 from photoemission on oxides and GaN: 7% off on average (our mark is 10%), and 3 are too large in size; the changes between them are 71% off (mark 50%), and 24 of 27 go the right way. This missed our marks.", "A search with twice the effort, from another seed, found a lower form, by over 0.02 J/m², in 0 of 40 bare films that keep their phase. The largest gain was 0.00 J/m², or 0% of their mean surface energy.", "The records give the forms so found, but a film with no such start may have missed as much.", "In PBEsol, Quantum ESPRESSO's energies for each area differ from VASP's by 1.1% on average, in 82 of our bare films.", "On average over the 319 of our bare ZrO2 films that had both, one-shot HSE06 differs from self-consistent HSE06 by 0.2% in the energy for each area, +0.05 eV (+0.6%) in the ionisation energy and +0.12 eV (+2.4%) in the gap."], "thickness_at_the_crystal's_density_nm": 1.18, "r²SCAN+rVV10_phase": "Of the 96 bonds that its middle has as cut, it has broken 0, and it has made 0 new. As vectors they lie 0.07 Å from the crystal's, and have 85% of the differences between their lengths. The coordination there is 7.0. So it keeps its phase.", "energies": {"about": "The film's energy over that of its crystal, for the area of its two faces, so it's their mean.", "surface_energy_J_per_m2": {"r²SCAN+rVV10": 1.457, "r²SCAN": 1.236, "PBEsol": 1.189, "LDA": 1.41, "one-shot HSE06": 1.157, "HSE06": 1.155, "spread_as_percent_of_the_main_value": 21}, "the_compound's_usual_phase": "monoclinic (P2₁/c)", "the_film's_energy_over_that_phase's_crystal_meV_per_cation": {"r²SCAN+rVV10": 577.8, "r²SCAN": 518.1, "PBEsol": 500.3, "LDA": 554.9, "one-shot HSE06": 507.2, "HSE06": 505.1}, "its_own_crystal's_part_of_that_meV_per_cation": {"r²SCAN+rVV10": 60.9, "r²SCAN": 79.8, "PBEsol": 78.7, "LDA": 54.7, "one-shot HSE06": 96.6, "HSE06": 95.3}}, "r²SCAN+rVV10_stress": {"about": "The film's stress beyond its crystal's, as the mean of its two faces. It's positive where a face would shrink, and x is along the cell's first axis.", "surface_stress_N_per_m": {"xx": 5.39, "yy": 4.49, "xy": -0.08}}, "levels_eV": {"the_top's_vacuum_over_the_bottom's": {"r²SCAN+rVV10": 0.0, "r²SCAN": 0.0, "PBEsol": 0.0, "LDA": 0.0, "HSE06": 0.0}, "about_the_edges": "Against the vacuum beside each face. The film's own edges are its last filled and first empty levels, wherever in the film they lie. The crystal's edges are those of the bulk, placed by the mean potential at the middle layers' cations, so they leave out surface states and confinement.", "the_film's_own_edges": {"r²SCAN+rVV10": {"top": {"ionisation_energy": 7.15, "electron_affinity": 2.92}, "bottom": {"ionisation_energy": 7.15, "electron_affinity": 2.92}, "gap": 4.23}, "one-shot HSE06": {"top": {"ionisation_energy": 7.89, "electron_affinity": 2.43}, "bottom": {"ionisation_energy": 7.89, "electron_affinity": 2.43}, "gap": 5.46}, "HSE06": {"top": {"ionisation_energy": 7.83, "electron_affinity": 2.49}, "bottom": {"ionisation_energy": 7.83, "electron_affinity": 2.49}, "gap": 5.34}}, "the_crystal's_edges": {"r²SCAN+rVV10": {"top": {"ionisation_energy": 7.6, "electron_affinity": 3.01}, "bottom": {"ionisation_energy": 7.6, "electron_affinity": 3.01}, "gap": 4.59}, "one-shot HSE06": {"top": {"ionisation_energy": 8.31, "electron_affinity": 2.52}, "bottom": {"ionisation_energy": 8.31, "electron_affinity": 2.52}, "gap": 5.79}, "HSE06": {"top": {"ionisation_energy": 8.27, "electron_affinity": 2.57}, "bottom": {"ionisation_energy": 8.27, "electron_affinity": 2.57}, "gap": 5.7}}}, "r²SCAN+rVV10_structure": {"about": "Coordinations are Hoppe's effective ones, with their weighted bond lengths. An anion's charge is Bader's, with its hydrogens'. A face's anions are those down to 1.2 Å under its outer layer of cations.", "space_group_within_0.05_A": "P2_1/m", "its_cut_leaves_two_like_faces": true, "the_crystal": {"coordination": 6.7, "bond_A": 2.156, "bader_charge_e": 2.69, "anions": ["8 O on 4 cations at 2.23 Å, -1.34 e"]}, "layers_of_cations_from_the_top": {"coordination": [6.0, 7.0, 7.0, 6.0], "bond_A": [2.161, 2.165, 2.165, 2.161], "bader_charge_e": [2.67, 2.69, 2.69, 2.67]}, "spacings_between_them_A": [2.903, 2.945, 2.904], "their_changes_from_the_crystal's_percent": [-1.9, -0.4, -1.8], "each_face's_anions_and_any_foreign_ones_inside": {"top": ["4 O on 3 cations at 2.24 Å, -1.34 e", "4 O on 4 cations at 2.21 Å, -1.34 e"], "bottom": ["4 O on 3 cations at 2.24 Å, -1.34 e", "4 O on 4 cations at 2.21 Å, -1.34 e"]}, "cell_A": [[7.189, 0.0, 0.0], [3.595, 6.325, 0.0], [0.0, 0.0, 24.5]], "fractional_positions": {"O": "0.2835 0.9404 0.7145; 0.7826 0.9402 0.7143; 0.8088 0.3874 0.7065; 0.3087 0.3879 0.7065; 0.9463 0.6121 0.6531; 0.4463 0.6126 0.6530; 0.9774 0.0511 0.6429; 0.4768 0.0514 0.6429; 0.6163 0.2724 0.5958; 0.1164 0.2725 0.5957; 0.1455 0.7136 0.5859; 0.6456 0.7142 0.5858; 0.2837 0.9376 0.5355; 0.7838 0.9380 0.5355; 0.8123 0.3800 0.5247; 0.3126 0.3802 0.5246; 0.9513 0.6009 0.4755; 0.4522 0.6010 0.4754; 0.4811 0.0429 0.4647; 0.9811 0.0435 0.4645; 0.6195 0.2668 0.4143; 0.1197 0.2674 0.4142; 0.1480 0.7084 0.4044; 0.6477 0.7085 0.4042; 0.7874 0.9293 0.3573; 0.2862 0.9300 0.3571; 0.8190 0.3681 0.3470; 0.3189 0.3690 0.3469; 0.9560 0.5929 0.2936; 0.4560 0.5937 0.2935; 0.4810 0.0406 0.2858; 0.9798 0.0403 0.2855", "Zr": "0.6336 0.2382 0.6813; 0.1337 0.2381 0.6813; 0.6248 0.7550 0.6760; 0.1253 0.7539 0.6760; 0.9668 0.5713 0.5616; 0.4669 0.5713 0.5616; 0.9625 0.0805 0.5587; 0.4624 0.0804 0.5587; 0.8024 0.9006 0.4415; 0.3023 0.9006 0.4414; 0.7983 0.4096 0.4385; 0.2986 0.4097 0.4385; 0.1407 0.2271 0.3241; 0.6414 0.2254 0.3240; 0.1311 0.7427 0.3188; 0.6310 0.7424 0.3188"}}, "run_times": ["a crystal's r²SCAN+rVV10 relaxation in VASP, with steps from PET-MAD, 2 runs (12 atoms): 274 to 305 s each on 16 vCPUs (AMD EPYC).", "a search of the faces with the learned potential PET-MAD, 2 runs (48 atoms): 140 to 527 s each on 16 vCPUs (Intel Xeon).", "a film's r²SCAN+rVV10 relaxation in VASP, with steps from PET-MAD, 2 runs (48 atoms): 741 to 1,699 s each on 16 vCPUs (AMD EPYC).", "relaxations with the learned potential PET-MAD (48 atoms): 60 s on 8 vCPUs (AMD EPYC).", "a film's single points in VASP, in r²SCAN+rVV10, r²SCAN, PBEsol and the LDA, with Bader's charges by critic2 (48 atoms): 817 s on 16 vCPUs (AMD EPYC).", "a film's one-shot HSE06 single point in VASP, after one in r²SCAN+rVV10 (48 atoms): 717 s on 16 vCPUs (Intel Xeon).", "a film's HSE06 single point in VASP, after one in r²SCAN+rVV10 (48 atoms): 6,281 s on 32 vCPUs (AMD EPYC).", "a crystal's single points in VASP, in r²SCAN+rVV10, r²SCAN, PBEsol and the LDA, with Bader's charges by critic2 (12 atoms): 263 s on 8 vCPUs (AMD EPYC).", "a crystal's one-shot HSE06 single point in VASP, after one in r²SCAN+rVV10, 3 runs (12 atoms): 183 to 312 s each on 8 vCPUs (AMD EPYC).", "a crystal's HSE06 single point in VASP, after one in r²SCAN+rVV10, 3 runs (12 atoms): 952 to 1,488 s each on 32 vCPUs (AMD EPYC).", "a crystal's single points in VASP, in r²SCAN+rVV10, r²SCAN, PBEsol and the LDA, with Bader's charges by critic2, 2 runs (12 atoms): 155 to 179 s each on 16 vCPUs (AMD EPYC)."]}